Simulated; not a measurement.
{"formula": "CsSb(AsO4)2", "space_group": "P-3", "property": "relaxed structure and formation energy", "method": {"name": "r²SCAN", "program": "dft", "known_error": "On oxides and halides in our tests, it missed measured formation enthalpies by 0.07 eV per atom and volumes by 1% on average. Its competing phases and elements may have used any of our builds. Put on one zero, their energies agreed within 0.13 meV per atom in nine of ten, but about one magnetic run in fifty ended in another state."}, "notes": ["A learned potential took the relaxation's first steps, and DFT finished it. No distortion of lower symmetry was looked for, except any that an order of spins or orbitals brings, so the crystal may be unstable against one.", "The values with spin–orbit coupling rest on a further run, with no atom moved. All the others leave it out.", "The hull is built from a list of measured and predicted phases of these elements, in the same method. Most of those were relaxed by a learned potential and then loosely by DFT, which in a few left the potential's cell as it was.", "A label such as O1 counts that element's sites, in the structure's order.", "Our list of phases has no other structure of this formula, so none was compared.", "The gap in r²SCAN is typically 20 to 30% too narrow, by our tests."], "structure": {"cell": {"a": 4.992, "c": 9.472}, "sites": [["Cs", "1a", 0, 0, 0], ["Sb", "1b", 0, 0, 0.5], ["As", "2d", "1/3", "2/3", 0.3108], ["O", "2d", "1/3", "2/3", 0.139], ["O", "6g", 0.0304, 0.3322, 0.3766]], "relaxed_in": "r²SCAN", "before_relaxation": {"source": "a calculated one, made by putting other elements into a structure from the Materials Project or the Crystallography Open Database and relaxing it with the learned potential PET-OMat", "space_group": "P-3", "cell": {"a": 5.081, "c": 9.607}, "sites": [["Cs", "1a", 0, 0, 0], ["Sb", "1b", 0, 0, 0.5], ["As", "2d", "1/3", "2/3", 0.3109], ["O", "2d", "1/3", "2/3", 0.1381], ["O", "6g", 0.0285, 0.3297, 0.3755]]}}, "values": {"formation_energy_eV_per_atom": -1.537, "energy_above_hull_meV_per_atom": 0, "cohesive_energy_eV_per_atom": 4.18, "band_gap_eV": 3.31, "gap_is_direct": false, "least_direct_gap_eV": 3.47, "density_g_per_cm3": 4.33, "volume_Å3_per_atom": 17.03, "magnetic_order": "none", "formation_energy_with_spin_orbit_eV_per_atom": -1.533, "band_gap_with_spin_orbit_eV": 3.29, "least_direct_gap_with_spin_orbit_eV": 3.45, "dimensions_of_bonding": 3, "is_polar": false, "nearest_neighbours_Å": {"As–O": 1.63, "Sb–O": 1.97, "Cs–O": 3.17}, "neighbours": {"Cs": "6 O at 3.17 Å [6 more O at 3.90 Å]", "Sb": "6 O at 1.97 Å [SbO₆ octahedron]", "As": "4 O (1 at 1.63 and 3 at 1.71 Å) [AsO₄ tetrahedron]", "O1": "1 As at 1.63 Å and 3 Cs at 3.17 Å", "O2": "1 As at 1.71 Å and 1 Sb at 1.97 Å (As–O–Sb 134°)"}, "lowest_mixture_of_other_formulas": [{"formula": "CsAs3O8", "space_group": "C2/c", "share_of_atoms": 0.5, "formation_energy_eV_per_atom": -1.452, "structure_is_from": "the Materials Project"}, {"formula": "CsSb2O4(AsO4)", "space_group": "C2/m", "share_of_atoms": 0.5, "formation_energy_eV_per_atom": -1.596, "structure_is_by_analogy": true}], "energy_above_that_mixture_meV_per_atom": -13}, "notes_on_the_results": {"notes": ["Through its 6 O, Sb shares corners with 6 As. Through its 4 O, As shares corners with 3 Sb. That count leaves out Cs.", "The formation energy is relative to bcc Cs, rhombohedral Sb, black As (not its usual form) and O₂ molecules.", "The relaxed crystal is itself among the listed phases, one from OQMD.", "No moments survive from a start with parallel spins.", "The band gap is indirect, from A to Γ. The least direct gap lies at a point near k = (0, 0, 0.22). Here k is in the reciprocal axes of the conventional cell."]}, "run_times": {"relaxation_and_ground_state": ["The learned potential PET-MAD, first guess at the structure, which DFT may not use (12 atoms): 15 s on 4 vCPUs (Intel Xeon).", "r²SCAN single point, 3 runs (12 atoms): from 13 s (48 k-points, spin-polarised) to 21 s (243 k-points) on 4 vCPUs (Intel Xeon), summing to 50 s.", "r²SCAN relaxation (12 atoms, 48 k-points, 6 steps): 17 s on 4 vCPUs (Intel Xeon).", "r²SCAN single point with band energies, 3 runs (12 atoms, 48 k-points): from 19 s (bands at 7 k-points) to 29 s (bands at 34 k-points) on 4 vCPUs (Intel Xeon), summing to 72 s.", "r²SCAN+SOC single point with band energies (12 atoms, 36 k-points, bands at 10 k-points): 10 s on 16 vCPUs (Intel Xeon).", "Together these used 13 vCPU-minutes."]}}